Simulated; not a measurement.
{"step": "Ta(NH2)F* + H* → Ta(NH2)* + HF*", "face": "ε-TaN(10-11)", "about": "Part of a network of reactions for the thermal atomic layer deposition of TaN on itself. The slab was cut from the crystal at rev-vdW-DF2's lattice (a = 5.210, c = 2.913 Å), and is 9.2 Å thick, with its lowest 58% of atoms held and N outermost. In rev-vdW-DF2 it had the lowest surface energy of 12 endings with the film's own formula, of 4 low-index faces that aren't polar, each in its smallest cell. In rev-vdW-DF2's tests of this slab with Cl, CO and an adatom, a finer k-mesh than the energies' moved an energy of adsorption by up to 0.02 eV (0.7%), a wider cell (where the site was the same) by 0.006 eV (0.3%), and more held layers by 0.03 eV (1.1%), where the percentages are of those energies' mean size. Vibrations are taken on a rigid slab, so by the reduced mass the stretch of a bond to one of its N, other than H's, can be a quarter or more too low. The film is taken to be this form of the crystal, though it may grow in another, or be amorphous.", "method": "Plane-wave PAW DFT in our DFT code. rev-vdW-DF2 made the structures and vibrations, from starts that learned potentials proposed, and r²SCAN+rVV10, optB88-vdW and RPBE are single points on those structures. optB88-vdW is close kin to rev-vdW-DF2, so their agreement shows little, and RPBE has no dispersion, so it binds large fragments too weakly. A star marks what is adsorbed. Each fragment is alone in its cell on a clean face, where a film that grows is crowded and rough. Energies are electronic, with no zero-point energy unless they say so. The slab is Ta48N48, with its lowest 56 atoms held, in a cell of 1.12 nm² by 25 Å, with a dipole correction. Its k-mesh is 2×2 shifted for structures and 3×3 shifted for energies, which are extrapolated from a Gaussian smearing of 0.2 eV. Each energy had a search for lower electronic states. rev-vdW-DF2's also tested for a magnet, and the other methods have spin only where it found one. Wavenumbers are with the slab held still, so by the reduced mass the stretch of a bond to one of its atoms is too low, by up to about half where that atom is much the lighter. Reactants and products are each at their lowest found, and apart, from runs that aren't among those timed here. Atoms count as bonded within 1.22 times the sum of their covalent radii plus 0.1 Å, and hollows of different stacking aren't told apart.", "search": "The learned potential PET-MAD began 18 scans and 40 guesses with the bonds half made, and refined the lowest, which it also tried at 24 other places. Another learned potential climbed from 32 copies of the lowest tops. DFT tried 3 of the lowest paths, and a lower one may exist. Moves between sites and conformers are taken to be faster than the step. One calculator jumped between all these structures, which is the likely cause of any warning on its trajectory's energy.", "known_errors": ["Against 15 barriers of small molecules on Ru, Rh, Ir and NiAl, derived from measurements (three are those of functionals that match molecular beams, one of them RPBE), the mean absolute error was 0.41 eV (46% of the mean size) in rev-vdW-DF2, 0.50 (55%) in r²SCAN+rVV10, 0.35 (39%) in optB88-vdW and 0.16 (18%) in RPBE. On average rev-vdW-DF2 put the 7 from the gas 0.56 eV (77%) too low, the 5 splittings on the surface 0.29 eV (31%) too low and the 3 recombinations 0.28 eV (22%) too high. In rev-vdW-DF2, 29 differences between them of over 0.2 eV (0.87 on average) were 58% off, and 86% had the right sign. So rev-vdW-DF2 missed our pass mark (0.2 eV and 25%, with differences under 50% off and 85% right in sign). RPBE met it. Trends between faces are barely tested. No measured case had a halogen, a precursor or a large ligand, or was on Mo or a silicide.", "In all 26 whole reactions that were checked against tabulated enthalpies (of metal halides, carbonyls and RuO₄), all four methods put the way from the gaseous precursor to the film too far uphill, by a mean 1.6 to 1.9 eV a molecule (47% to 57% of the mean size). Their spread doesn't show this error, and how it's shared among the steps is unknown.", "A random 162 steps were searched again on PET-MAD alone, about three times as hard and from another seed. In rev-vdW-DF2 its top was over 0.1 eV lower (about 14% of a typical barrier) in 24, and that much higher in 11. Only 10 of the lower ones were converged saddles that lead to the products, and those were at most 0.5 eV lower.", "As a test of the program alone, VASP made r²SCAN+rVV10 single points on the same structures for 1099 steps of smaller fragments without spin. Its barriers differed from our DFT code's by a mean 0.004 eV (0.6% of their mean size), and by at most 0.03."], "outcome": "The top is a saddle that was converged on DFT's forces, with a negative curvature along its mode. DFT relaxations from its two sides gave the structures before and after it. Those could stop at 0.05 eV/Å, so either may be a shelf and no true minimum.", "top_above_the_reactants_eV": {"rev-vdW-DF2": 3.37, "r²SCAN+rVV10": 3.58, "optB88-vdW": 3.4, "RPBE": 3.09, "range": "0.49 eV, 15% of their mean size (0.21 eV without RPBE)"}, "rates": {"about": "By transition-state theory, at kT/h over the highest in free energy of the top and the two sides, with no tunnelling, diffusion or count of equivalent paths. Where two fragments meet, a constant is per site, and is to be multiplied by both coverages. The adsorbate's atoms vibrate harmonically on a rigid slab, with imaginary modes and those under 50 cm⁻¹ raised to that, which understates the entropy of what is loosely bound.", "°C": [200, 300, 400], "forward": {"rev-vdW-DF2_zero_point_change_to_the_top_eV": -0.01, "rev-vdW-DF2_prefactor_over_the_top_at_300_°C_per_s": "7.3e+13", "log10_rate_constant_per_s": {"rev-vdW-DF2": [-22.1, -15.7, -11.2], "r²SCAN+rVV10": [-24.2, -17.5, -12.8], "optB88-vdW": [-22.4, -16.0, -11.5], "RPBE": [-19.0, -13.2, -9.1], "range": [5.2, 4.3, 3.7], "range_without_RPBE": [2.1, 1.8, 1.6]}}}, "in_rev-vdW-DF2": {"apart": {"Ta(NH2)F*": "Ta to 2 N and 4 Ta; N to 1 Ta", "H*": "H to 2 Ta", "Ta(NH2)*": "Ta to 2 N and 4 Ta; N to 1 Ta"}, "along_the_path": {"before": {"eV_against_the_top_on_the_structures_mesh": -2.05, "parting_Ta1–F2_Å": 2.13, "forming_F2–H6_Å": 2.6, "bonded": "Ta to 2 N and 4 Ta; F to 1 Ta; H to 1 N"}, "top": {"eV_against_the_top_on_the_structures_mesh": 0.0, "parting_Ta1–F2_Å": 3.51, "forming_F2–H6_Å": 0.99, "bonded": "Ta to 2 N and 4 Ta"}, "after": {"eV_against_the_top_on_the_structures_mesh": -0.05, "parting_Ta1–F2_Å": 4.17, "forming_F2–H6_Å": 0.97, "bonded": "Ta to 2 N and 4 Ta"}}, "at_the_top": {"bonds_to_the_slab_Å": {"Ta1–N(s)": [1.99, 2.09], "Ta1–Ta(s)": [2.85, 2.88, 3.09, 3.4]}, "own_bonds_Å": {"Ta1–N3": 1.98, "N3–H4": 1.02, "N3–H5": 1.02, "F2–H6": 0.99}, "bader_charge_e": 0.83, "bader_charges_e": {"Ta1": 1.44, "F2": -0.77, "N3": -1.27, "H4": 0.37, "H5": 0.39, "H6": 0.67}, "work_function_eV": {"clean": 4.28, "with_it": 4.24}, "d_band_centre_of_the_bonded_atoms_when_clean_eV": 0.95, "largest_move_of_a_slab_atom_Å": 0.2, "wavenumbers_cm-1": "61i 39 53 89 114 166 170 202 326 473 540 636 798 915 1476 2675 3389 3490", "structure_Å": "Ta1 0.00 0.00 1.01; F2 3.23 0.50 2.30; N3 0.20 0.19 2.97; H4 -0.49 0.14 3.72; H5 1.11 0.48 3.36; H6 3.77 0.89 1.56; Ta(s) -1.68 0.23 -1.28; Ta(s) 0.27 2.82 -0.88; Ta(s) 0.33 -2.44 -0.86; N(s) 0.38 0.77 -0.90; Ta(s) 2.47 0.11 -0.48; N(s) -1.20 -1.35 0.18"}}, "notes": ["HF* has no energy, as it relaxed to F* + H*."], "doubts": ["Some of these results are doubtful; see the notes after them."], "notes_on_the_results": {"doubts": ["No minimum was found for HF on this face, so the barrier leaves out the products. With HF as a gas they lie 3.72 eV above the reactants in rev-vdW-DF2, and 0.35 eV above this top, so freeing it takes at least that much more."]}, "run_times": ["a search for a fragment's poses with the learned potential PET-MAD (101 atoms): 703 s on 16 vCPUs (Intel Xeon).", "a search for a step's saddles with the learned potential PET-MAD (102 atoms): 2,539 s on 16 vCPUs (Intel Xeon).", "rev-vdW-DF2 search for a saddle and its ends in our DFT code, with the learned potential PET-MAD choosing the steps, 2 runs (102 atoms): 850 to 3,578 s each on 16 vCPUs (AMD EPYC, Intel Xeon).", "rev-vdW-DF2 relaxation of a slab in our DFT code (96 atoms): 72 s on 16 vCPUs (AMD EPYC).", "rev-vdW-DF2 single point on a slab in our DFT code, with a search for lower electronic states, 3 runs (96 to 102 atoms): 51 to 1,028 s each on 16 vCPUs (AMD EPYC, Intel Xeon).", "r²SCAN+rVV10 single point on a slab in our DFT code, with a search for lower electronic states, 2 runs (96 to 102 atoms): 366 to 514 s each on 16 vCPUs (Intel Xeon).", "optB88-vdW single point on a slab in our DFT code, with a search for lower electronic states, 2 runs (96 to 102 atoms): 78 to 127 s each on 16 vCPUs (AMD EPYC).", "RPBE single point on a slab in our DFT code, with a search for lower electronic states, 2 runs (96 to 102 atoms): 72 to 153 s each on 16 vCPUs (AMD EPYC, Intel Xeon).", "searches for saddles and their ends with a learned potential, and not DFT (102 atoms): 46 s on one shared H100.", "rev-vdW-DF2 force constants of an adsorbate by finite differences in our DFT code (102 atoms): 1,018 s on 16 vCPUs (AMD EPYC)."]}